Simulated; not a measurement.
{"material": "Pnma NiGe(001) on P6₃/mmc Hf₃Al₃C₅(0001)", "family": "joints between two conductors", "design": {"substrate": "Hf3Al3C5", "film": "NiGe", "fit": 1}, "method": "One abrupt interface between two stoichiometric slabs in vacuum, at 0 K, with the film strained to the substrate. Indices are on the axes of each space group's standard setting. Each crystal was relaxed beforehand in r²SCAN+rVV10 in VASP. The learned potential PET-MAD ranked its faces and endings, and with D3 chose the arrangement, and but for magnetic metals and some other magnets set the film's thinning and inner displacements and each slab's far face, which DFT holds as they are. r²SCAN+rVV10 in our DFT code (PAW, 480 eV, dipole correction) relaxed up to 6 Å on each side of the interface, and the same atoms of each slab alone, for up to three pairs of endings. The values are those of the pair with the highest work of separation less the cost of its two cuts, which is the potential's less what the bare slabs gain in DFT.", "check_against_measurements": {"summary": "The works were compared with published values for 30 pairs. The 6 pairs of solid elements, whose values rest on estimated surface energies, were 0.27 J/m² off (root mean square), but the 24 of a metal on a carbide, nitride or boride, mostly measured as liquid drops and then raised by 28% (the median by which the solid metals' calculated surface energies exceed their liquids' measured surface tensions), were 1.3 J/m² too high on average, and their differences hardly beat predicting none (1.15 against 1.26 J/m²). The work functions of 41 faces, nearly all of elements, were 0.31 eV off, and 0.11 eV too low on average. Works between other compounds, and the distance, are unchecked. About a fifth of the library was added after this comparison: most of its magnets, ordered alloys and semimetals, every crystal of over 24 atoms, and those with Pr, Nd or a noble gas.", "properties": {"work of separation": {"bar": "missed, with an error in a change of 1.18 J/m², against a bar of 0.45 and 1.44 for predicting no change", "least_change_taken_as_resolved": "1.45 J/m²"}, "contact potential": {"bar": "missed, with an error in a change of 0.41 eV, against a bar of 0.30 and 0.82 for predicting no change", "least_change_taken_as_resolved": "0.45 eV"}}}, "warnings": ["Nothing tests how far the two crystals would react in time, or whether this interface could be grown. Other faces, endings or oxygen contents can give very different values."], "caution": "Some of these results are doubtful; see the notes after them.", "substrate": {"formula": "Hf3Al3C5", "space_group": "P6_3/mmc", "lattice_lengths_A": [3.312, 3.312, 27.327], "face": "(0001)", "cells_in_the_ending": 1, "outer_planes_before_relaxing": "Al, C at 0.7 Å, Hf at 2.2 Å", "on_the_relaxed_bare_face": "each element's outermost atom lies at a depth of 0.0 Å for Al, 0.6 Å for C and 2.2 Å for Hf", "bare_work_function_eV": 3.27}, "film": {"formula": "NiGe", "space_group": "Pnma", "lattice_lengths_A": [5.315, 3.426, 5.777], "face": "(001)", "cells_in_the_ending": 1, "outer_planes_before_relaxing": "Ge, Ni at 0.6 Å, Ni at 1.3 Å, Ge at 1.9 Å", "on_the_relaxed_bare_face": "each element's outermost atom lies at a depth of 0.0 Å for Ge and 0.7 Å for Ni", "note": "The lattice lengths are the unstrained crystal's, and the bare levels the strained film's.", "bare_work_function_eV": 4.53}, "fit": "5 cells of NiGe(001) on 10 of Hf₃Al₃C₅(0001), with [1-20] along [5-4-10], in 95.0 Å² and 190 atoms; the film is strained by +3.4% and +1.0% in the plane and −2.6% along its normal", "values": {"work_of_separation_J_per_m2": 2.42, "shortest_distance_across_A": 2.36, "contact_potential_eV": 1.26}, "standard_errors": {}, "definitions": {"work_of_separation_J_per_m2": "The energy to part the interface into two relaxed slabs, with the film still strained.", "shortest_distance_across_A": "The shortest distance between an atom of the substrate and one of the film.", "contact_potential_eV": "The film's work function less the substrate's, on the bare faces that join."}, "search": ["the learned potential PET-MAD, with D3's dispersion, relaxed 32 placings of 2 pairs of endings, and has a work of separation of 2.53 J/m² for this one", "Hf₃Al₃C₅ ends, before relaxing and in one cell of its face, in Al, C at 0.7 Å, Hf at 2.2 Å", "NiGe ends, before relaxing and in one cell of its face, in Ge, Ni at 0.6 Å, Ni at 1.3 Å, Ge at 1.9 Å"], "other_endings": ["in the same DFT with Hf₃Al₃C₅ ending in AlC, Al at 2.0 Å, C at 2.7 Å, which ranks 1.02 J/m² behind: contact potential +0.23 eV and work of separation 1.46 J/m², with a bare work function of 4.30 eV for Hf₃Al₃C₅ and Ge–C nearest across (its joined cell's furthest atom, of Ni, moved 1.08 Å)"], "bonding": "shortest distance across 2.36 Å (Ge–C, the film's atom first); contacts within 1.17 times their covalent radii and 0.7 Å of both atoms' shortest: Ge–Al 8.4 per nm² at 2.39–2.79 Å, Ni–Al 7.4 per nm² at 2.44–2.76 Å", "structure": {"cell_A": [[-1.656, 8.606, 0.0], [-9.937, -5.737, 0.0], [0.0, 0.0, 38.4]], "symbols": "Al C Al C Hf C Hf C Hf C Al Al C Al C Hf C Hf C Hf C Al Al C Al C Hf C Hf C Hf C Al Al C Al C Hf C Hf C Hf C Al Al C Al C Hf C Hf C Hf C Al Al C Al C Hf C Hf C Hf C Al Al C Al C Hf C Hf C Hf C Al Al C Al C Hf C Hf C Hf C Al Al C Al C Hf C Hf C Hf C Al Al C Al C Hf C Hf C Hf C Al Ge Ni Ni Ge Ge Ni Ni Ge Ge Ni Ni Ge Ge Ni Ni Ge Ge Ni Ni Ge Ge Ni Ni Ge Ge Ni Ni Ge Ge Ni Ni Ge Ge Ni Ni Ge Ge Ni Ni Ge Ge Ni Ni Ge Ge Ni Ni Ge Ge Ni Ni Ge Ge Ni Ni Ge Ge Ni Ni Ge Ge Ni Ni Ge Ge Ni Ni Ge Ge Ni Ni Ge Ge Ni Ni Ge Ge Ni Ni Ge", "substrate_atoms": 110, "positions_from_the_learned_potential_A": [[-8.28, -2.87, 7.3], [-6.63, -1.92, 7.52], [-6.62, -1.91, 9.48], [-8.28, -2.87, 10.39], [-8.28, -0.96, 11.77], [-6.62, -1.91, 13.06], [-8.29, -2.87, 14.41], [-8.3, -0.97, 15.76], [-6.63, -1.93, 17.01], [-8.23, -2.88, 18.53], [-8.22, -0.95, 19.35], [-9.94, -0.0, 7.3], [-8.28, 0.95, 7.52], [-8.28, 0.96, 9.48], [-9.94, 0.0, 10.39], [-9.94, 1.91, 11.77], [-8.28, 0.96, 13.06], [-9.94, -0.0, 14.41], [-9.95, 1.91, 15.76], [-8.27, 0.94, 17.0], [-9.94, -0.02, 18.5], [-9.88, 1.89, 19.25], [-6.63, 5.73, 7.3], [-4.97, 6.69, 7.52], [-3.31, -1.91, 9.48], [-4.97, -2.87, 10.39], [-4.97, -0.96, 11.77], [-3.31, -1.91, 13.06], [-4.96, -2.87, 14.39], [-4.96, -0.96, 15.73], [-4.95, 6.7, 17.02], [-4.97, -2.87, 18.34], [-4.97, -0.95, 19.14], [-6.63, -0.0, 7.3], [-4.97, 0.95, 7.52], [-4.97, 0.96, 9.48], [-6.62, 0.0, 10.39], [-6.63, 1.91, 11.77], [-4.97, 0.96, 13.06], [-6.63, -0.01, 14.39], [-6.63, 1.91, 15.72], [-4.99, 0.96, 16.98], [-6.62, -0.0, 18.35], [-6.64, 1.89, 19.23], [-8.28, 2.87, 7.3], [-6.63, 3.82, 7.52], [-6.62, 3.83, 9.48], [-8.28, 2.87, 10.39], [-8.28, 4.78, 11.77], [-6.62, 3.82, 13.06], [-8.29, 2.86, 14.39], [-6.64, -3.83, 15.73], [-6.65, 3.82, 16.99], [-8.27, 2.88, 18.43], [-8.19, 4.78, 19.37], [-3.32, -0.0, 7.3], [-1.66, 0.95, 7.52], [-1.65, 0.96, 9.48], [-3.31, 0.0, 10.39], [-3.31, 1.91, 11.77], [-1.66, 0.96, 13.06], [-3.3, 0.0, 14.4], [-3.3, 1.93, 15.77], [-1.64, 0.95, 17.06], [-3.32, 0.01, 18.45], [-3.44, 1.85, 19.28], [-4.97, 2.87, 7.3], [-3.31, 3.82, 7.52], [-3.31, 3.83, 9.48], [-4.97, 2.87, 10.39], [-4.97, 4.78, 11.77], [-3.31, 3.82, 13.06], [-4.96, 2.88, 14.4], [-4.95, 4.78, 15.76], [-3.31, 3.83, 17.05], [-5.0, 2.86, 18.44], [-5.06, 4.76, 19.2], [-1.66, 8.6, 7.3], [-9.94, 3.82, 7.52], [-8.28, -4.78, 9.48], [-9.94, -5.74, 10.39], [-9.94, -3.83, 11.77], [-8.28, -4.78, 13.06], [-9.94, -5.74, 14.41], [-9.94, -3.81, 15.78], [-9.92, 3.82, 17.04], [-9.93, -5.73, 18.44], [-9.83, -3.86, 19.36], [-1.66, 2.87, 7.3], [-9.94, -1.92, 7.52], [-9.94, -1.91, 9.48], [-1.66, 2.87, 10.39], [-1.66, 4.78, 11.77], [-9.94, -1.91, 13.06], [-1.65, 2.87, 14.42], [-1.65, 4.78, 15.79], [-9.94, -1.9, 17.09], [-1.65, 2.88, 18.63], [-1.69, 4.88, 19.45], [-3.32, 5.73, 7.3], [-1.66, 6.69, 7.52], [-1.65, 6.69, 9.48], [-3.31, 5.74, 10.39], [-3.31, 7.65, 11.77], [-1.66, 6.69, 13.06], [-3.3, 5.74, 14.41], [-1.65, -0.94, 15.76], [-1.66, 6.71, 17.07], [-3.33, 5.78, 18.54], [-1.69, -0.89, 19.4], [-5.3, 1.31, 31.1], [-2.98, 1.27, 30.62], [-4.74, -0.66, 30.06], [-7.14, -0.7, 29.62], [-3.61, 0.59, 28.43], [-6.02, 0.54, 27.95], [-7.82, -1.44, 27.29], [-5.4, -1.38, 26.72], [-5.3, 1.31, 25.68], [-2.88, 1.38, 25.1], [-4.66, -0.63, 24.51], [-7.12, -0.69, 24.04], [-3.53, 0.65, 22.84], [-5.86, 0.54, 22.56], [-7.93, -1.18, 21.78], [-5.63, -1.47, 21.37], [-8.95, -2.71, 31.1], [-6.62, -2.75, 30.62], [-8.38, -4.68, 30.06], [-0.84, 1.02, 29.62], [-7.25, -3.43, 28.43], [-9.66, -3.48, 27.95], [-1.53, 0.28, 27.29], [-10.7, 3.21, 26.72], [-8.97, -2.72, 25.7], [-6.56, -2.68, 25.13], [-8.37, -4.62, 24.44], [-0.82, 1.05, 23.9], [-7.31, -3.3, 22.73], [-9.65, -3.51, 22.08], [-1.51, 0.24, 21.66], [-10.76, 2.97, 21.38], [-2.65, -0.98, 31.1], [-1.98, 7.58, 30.62], [-3.74, 5.65, 30.06], [-6.14, 5.61, 29.62], [-2.62, 6.9, 28.43], [-3.37, -1.76, 27.95], [-6.83, 4.87, 27.29], [-4.4, 4.93, 26.72], [-2.64, -0.99, 25.68], [-1.89, 7.68, 25.07], [-3.68, 5.7, 24.42], [-6.16, 5.61, 23.97], [-2.53, 6.89, 22.69], [-3.45, -1.66, 22.41], [-6.87, 4.85, 21.66], [-4.47, 4.94, 21.56], [-7.95, 3.61, 31.1], [-5.63, 3.56, 30.62], [-7.39, 1.63, 30.06], [-9.79, 1.59, 29.62], [-6.26, 2.88, 28.43], [-8.67, 2.83, 27.95], [-10.47, 0.85, 27.29], [-8.05, 0.91, 26.72], [-7.98, 3.6, 25.68], [-5.51, 3.65, 25.12], [-7.32, 1.69, 24.49], [-9.75, 1.61, 23.93], [-6.19, 2.91, 22.83], [-8.62, 2.96, 22.45], [-10.13, 0.73, 21.56], [-7.76, 1.09, 21.31], [-1.66, 5.33, 31.1], [-9.27, -0.45, 30.62], [-1.09, 3.35, 30.06], [-3.49, 3.31, 29.62], [-9.9, -1.13, 28.43], [-2.38, 4.55, 27.95], [-4.18, 2.57, 27.29], [-1.75, 2.63, 26.72], [-1.69, 5.33, 25.7], [-9.22, -0.36, 25.13], [-1.08, 3.37, 24.48], [-3.44, 3.36, 23.9], [-9.92, -1.19, 22.86], [-2.24, 4.61, 22.11], [-4.12, 2.58, 21.66], [-1.83, 2.58, 21.1]], "relaxed_positions_A": [[-8.28, -2.87, 7.3], [-6.63, -1.92, 7.52], [-6.62, -1.91, 9.48], [-8.28, -2.87, 10.39], [-8.28, -0.96, 11.77], [-6.62, -1.91, 13.06], [-8.29, -2.86, 14.4], [-8.3, -0.97, 15.76], [-6.62, -1.93, 17.01], [-8.22, -2.88, 18.53], [-8.21, -0.97, 19.37], [-9.94, -0.0, 7.3], [-8.28, 0.95, 7.52], [-8.28, 0.96, 9.48], [-9.94, 0.0, 10.39], [-9.94, 1.91, 11.77], [-8.28, 0.96, 13.06], [-9.94, -0.0, 14.41], [-9.94, 1.91, 15.76], [-8.28, 0.94, 17.0], [-9.93, -0.01, 18.5], [-9.89, 1.89, 19.24], [-6.63, 5.73, 7.3], [-4.97, 6.69, 7.52], [-3.31, -1.91, 9.48], [-4.97, -2.87, 10.39], [-4.97, -0.96, 11.77], [-3.31, -1.91, 13.06], [-4.96, -2.86, 14.39], [-4.96, -0.95, 15.73], [-4.96, 6.7, 17.02], [-4.97, -2.86, 18.37], [-4.96, -0.93, 19.16], [-6.63, -0.0, 7.3], [-4.97, 0.95, 7.52], [-4.97, 0.96, 9.48], [-6.62, 0.0, 10.39], [-6.63, 1.91, 11.77], [-4.97, 0.96, 13.06], [-6.62, -0.0, 14.38], [-6.63, 1.91, 15.72], [-4.99, 0.96, 16.96], [-6.62, 0.0, 18.38], [-6.65, 1.9, 19.23], [-8.28, 2.87, 7.3], [-6.63, 3.82, 7.52], [-6.62, 3.83, 9.48], [-8.28, 2.87, 10.39], [-8.28, 4.78, 11.77], [-6.62, 3.82, 13.06], [-8.28, 2.87, 14.39], [-6.63, -3.83, 15.73], [-6.64, 3.83, 16.98], [-8.27, 2.88, 18.45], [-8.19, 4.77, 19.38], [-3.32, -0.0, 7.3], [-1.66, 0.95, 7.52], [-1.65, 0.96, 9.48], [-3.31, 0.0, 10.39], [-3.31, 1.91, 11.77], [-1.66, 0.96, 13.06], [-3.31, 0.0, 14.39], [-3.3, 1.93, 15.77], [-1.65, 0.95, 17.05], [-3.32, 0.02, 18.46], [-3.47, 1.85, 19.3], [-4.97, 2.87, 7.3], [-3.31, 3.82, 7.52], [-3.31, 3.83, 9.48], [-4.97, 2.87, 10.39], [-4.97, 4.78, 11.77], [-3.31, 3.82, 13.06], [-4.96, 2.88, 14.39], [-4.95, 4.78, 15.76], [-3.32, 3.84, 17.05], [-5.01, 2.87, 18.45], [-5.04, 4.79, 19.2], [-1.66, 8.6, 7.3], [-9.94, 3.82, 7.52], [-8.28, -4.78, 9.48], [-9.94, -5.74, 10.39], [-9.94, -3.83, 11.77], [-8.28, -4.78, 13.06], [-9.94, -5.73, 14.4], [-9.94, -3.81, 15.78], [-9.93, 3.83, 17.02], [-9.92, -5.73, 18.46], [-9.8, -3.86, 19.37], [-1.66, 2.87, 7.3], [-9.94, -1.92, 7.52], [-9.94, -1.91, 9.48], [-1.66, 2.87, 10.39], [-1.66, 4.78, 11.77], [-9.94, -1.91, 13.06], [-1.65, 2.88, 14.42], [-1.65, 4.77, 15.79], [-9.93, -1.89, 17.09], [-1.66, 2.87, 18.68], [-1.67, 4.91, 19.47], [-3.32, 5.73, 7.3], [-1.66, 6.69, 7.52], [-1.65, 6.69, 9.48], [-3.31, 5.74, 10.39], [-3.31, 7.65, 11.77], [-1.66, 6.69, 13.06], [-3.3, 5.74, 14.41], [-1.65, -0.94, 15.77], [-1.66, 6.71, 17.06], [-3.32, 5.78, 18.55], [-1.69, -0.87, 19.42], [-5.28, 1.29, 31.13], [-2.95, 1.25, 30.65], [-4.71, -0.69, 30.08], [-7.12, -0.73, 29.65], [-3.59, 0.57, 28.46], [-6.0, 0.51, 27.98], [-7.8, -1.47, 27.31], [-5.37, -1.41, 26.74], [-5.3, 1.28, 25.71], [-2.87, 1.37, 25.16], [-4.65, -0.67, 24.55], [-7.14, -0.71, 24.04], [-3.49, 0.59, 22.92], [-5.83, 0.54, 22.63], [-7.91, -1.21, 21.78], [-5.58, -1.43, 21.41], [-8.92, -2.73, 31.13], [-6.6, -2.77, 30.65], [-8.36, -4.71, 30.08], [-0.82, 0.99, 29.65], [-7.23, -3.45, 28.46], [-9.64, -3.5, 27.98], [-1.51, 0.25, 27.31], [-10.67, 3.18, 26.74], [-8.97, -2.73, 25.73], [-6.55, -2.68, 25.16], [-8.37, -4.63, 24.47], [-0.83, 1.01, 23.9], [-7.33, -3.31, 22.76], [-9.67, -3.52, 22.1], [-1.52, 0.18, 21.71], [-10.76, 2.95, 21.39], [-2.63, -1.01, 31.13], [-1.96, 7.56, 30.65], [-3.72, 5.62, 30.08], [-6.12, 5.58, 29.65], [-2.59, 6.88, 28.46], [-3.35, -1.78, 27.98], [-6.81, 4.84, 27.31], [-4.38, 4.9, 26.74], [-2.61, -1.01, 25.7], [-1.86, 7.66, 25.11], [-3.67, 5.67, 24.45], [-6.16, 5.57, 23.99], [-2.48, 6.84, 22.72], [-3.41, -1.72, 22.45], [-6.92, 4.86, 21.7], [-4.47, 4.86, 21.56], [-7.93, 3.58, 31.13], [-5.6, 3.54, 30.65], [-7.36, 1.61, 30.08], [-9.76, 1.57, 29.65], [-6.24, 2.86, 28.46], [-8.65, 2.81, 27.98], [-10.45, 0.83, 27.31], [-8.02, 0.89, 26.74], [-7.97, 3.58, 25.71], [-5.5, 3.64, 25.15], [-7.32, 1.68, 24.52], [-9.75, 1.58, 23.93], [-6.18, 2.91, 22.83], [-8.62, 2.96, 22.48], [-10.11, 0.7, 21.56], [-7.71, 1.07, 21.33], [-1.64, 5.3, 31.13], [-9.25, -0.48, 30.65], [-1.07, 3.33, 30.08], [-3.47, 3.29, 29.65], [-9.88, -1.16, 28.46], [-2.36, 4.53, 27.98], [-4.16, 2.55, 27.31], [-1.73, 2.61, 26.74], [-1.68, 5.3, 25.73], [-9.22, -0.36, 25.18], [-1.06, 3.35, 24.5], [-3.43, 3.32, 23.92], [-9.88, -1.18, 22.91], [-2.22, 4.57, 22.15], [-4.06, 2.51, 21.7], [-1.8, 2.59, 21.02]], "largest_force_eV_per_A": 0.027}, "notes_on_the_results": {"warnings": ["Hf₃Al₃C₅ has few states at its Fermi level, which its faces, strain or doping can therefore move, and it's calculated without spin–orbit coupling."]}, "run_times": ["structure search with the learned potential PET-MAD and D3 (190 atoms): 320 s on 16 vCPUs (AMD EPYC).", "r²SCAN+rVV10 relaxation of a slab in our DFT code, 5 runs (80 to 190 atoms): 123 to 900 s each on 16 vCPUs (AMD EPYC, Intel Xeon).", "r²SCAN+rVV10 single point of a slab in our DFT code, 2 runs (190 atoms): 517 to 853 s each on 60 vCPUs (AMD EPYC, Intel Xeon).", "r²SCAN+rVV10 single point of a slab in our DFT code, 3 runs (80 to 110 atoms): 250 to 545 s each on 16 vCPUs (AMD EPYC, Intel Xeon)."]}